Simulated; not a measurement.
{"formula": "CoAs2", "space_group": "P2_1/c", "property": "self-trapping of a carrier as a small polaron", "of": {"carrier": "hole"}, "method": {"name": "r²SCAN supercell at one k-point, searched from several distortions in PBEsol, with the carrier's self-interaction avoided by taking its energy from an orbital of the distorted, neutral cell and its forces from a run with a twentieth of it", "program": "VASP 6.6.1, with our DFT code for the permittivities", "known_error": "In 34 cases in oxides and halides, of which only three were free holes, it agreed with measurement on whether a carrier traps itself."}, "caution": "The crystal's structure or ground state is in some doubt; see the notes after the results.", "values": {"trapping_energy_eV": 0.0}, "structure": {"cell": {"a": 5.886, "b": 5.847, "c": 5.937, "beta": 115.78}, "sites": [["Co", "4e", 0.2286, 0.0012, 0.2157], ["As", "4e", 0.1571, 0.1344, 0.8259], ["As", "4e", 0.3459, 0.6324, 0.1335]], "relaxed_in": "r²SCAN", "starting_structure": "a measured one from the Crystallography Open Database"}, "ground_state": {"method": "r²SCAN", "program": "our DFT code", "energy_above_hull_meV_per_atom": 0, "magnetic_order": "none"}, "notes_on_the_results": {"notes": ["The supercell has 72 atoms, and its images lie 10.7 Å apart. In that cell, at one mean-value k-point, away from Γ, VASP relaxed five starting distortions with PBEsol, in which none bound the hole, and then the likeliest of them with r²SCAN. In r²SCAN, at that k-point, the undistorted cell's highest filled orbital is 55% on Co and 45% on As, counting only what lies within spheres about the atoms.", "No self-trapped hole was found. From the likeliest starting structure it spread too far to count as localised in both functionals, even when the forces that it exerts on the atoms were artificially increased. So the trapping energy is given as 0. A large polaron, wider than the cell, isn't ruled out.", "A starting distortion around a single atom was calculated for Co and As. Co is kept low-spin, though a hole may really make it high-spin.", "The remaining notes are on the crystal's structure and ground state.", "In r²SCAN, a gap as narrow as this crystal's is often half the real one, or less."]}, "run_times": {"this_property": ["Our DFT code, r²SCAN single point (12 atoms, 48 k-points): 10 s on 4 vCPUs (AMD EPYC).", "Our DFT code, r²SCAN DFPT permittivity and Born charges with their ground state (12 atoms, 48 k-points): 5.2 min on 16 vCPUs (AMD EPYC).", "Our DFT code, r²SCAN DFPT Γ-point phonons with their ground state (12 atoms, 48 k-points): 21 min on 16 vCPUs (AMD EPYC)."]}}